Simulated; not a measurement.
{"formula": "NaCrSnS4", "space_group": "Pm", "property": "magnetic ground state among collinear orders", "method": {"name": "r²SCAN", "program": "dft", "known_error": "On insulators without a U in our tests, it told rightly whether a magnet has a net moment or is an antiferromagnet in 124 of 135, missed measured ordered moments by 0.4 μB on average, and gave an order to 9 of 22 that really have none. Its competing phases and elements may have used any of our builds. Put on one zero, their energies agreed within 0.13 meV per atom in nine of ten, but about one magnetic run in fifty ended in another state."}, "notes": ["The moments are spins alone, and a site's is that within a sphere whose radius is about 0.4 of its atom's shortest bond.", "A label such as S1 counts that element's sites, in the structure's order.", "The values with spin–orbit coupling rest on a further run, with no atom moved and the spins started along c. All the others leave it out."], "caution": "Some of these results are doubtful; see the notes after them.", "values": {"magnetic_order": "antiferromagnetic", "kind_of_order_is_decided_in_this_method": true, "net_moment_μB_per_formula_unit": 0.0, "site_moments_μB": {"Cr": [2.77, -2.77], "S1": [0.04, -0.04], "S2": [0.04, -0.04], "S3": [0.06, -0.06], "S4": [0.07, -0.07]}, "with_spin_orbit": {"sizes_of_spin_moments_μB": {"Cr": 2.77}}, "without_it_on_the_same_k_points": {"sizes_of_spin_moments_μB": {"Cr": 2.77}}, "list_of_orders": [{"order": "spins opposed in none of the Cr–Cr pairs at 3.62 Å, all at 6.22 Å, all at 7.20 Å and half at 7.22 Å", "energy_meV_per_magnetic_atom": -19.9}, {"order": "the ground state's order (spins opposed in none of the Cr–Cr pairs at 3.62 Å, all at 6.22 Å, all at 7.20 Å and none at 7.22 Å)", "energy_meV_per_magnetic_atom": -19.8}, {"order": "spins opposed in none of the Cr–Cr pairs at 3.62 Å, all at 6.22 Å, all at 7.20 Å and all at 7.22 Å", "energy_meV_per_magnetic_atom": -19.8}, {"order": "spins opposed in half of the Cr–Cr pairs at 3.62 Å, all at 6.22 Å, half at 7.20 Å and all at 7.22 Å", "energy_meV_per_magnetic_atom": -7.2}, {"order": "parallel spins", "energy_meV_per_magnetic_atom": 0}, {"order": "spins opposed in all of the Cr–Cr pairs at 3.62 Å, all at 6.22 Å, none at 7.20 Å and all at 7.22 Å", "energy_meV_per_magnetic_atom": 11.2}]}, "structure": {"cell": {"a": 6.212, "b": 3.627, "c": 7.22, "beta": 107.78}, "sites": [["Na", "1a", 0, 0, 0], ["Cr", "1a", 0.1444, 0, 0.5112], ["Sn", "1b", 0.6436, 0.5, 0.4997], ["S", "1a", 0.5402, 0, 0.7077], ["S", "1a", 0.7563, 0, 0.2985], ["S", "1b", 0.0587, 0.5, 0.7053], ["S", "1b", 0.224, 0.5, 0.3127]], "relaxed_in": "r²SCAN", "starting_structure": "a calculated one, made by putting other elements into a structure from the Materials Project or the Crystallography Open Database and relaxing it with the learned potential PET-OMat"}, "ground_state": {"method": "r²SCAN", "program": "dft", "energy_above_hull_meV_per_atom": 7}, "notes_on_the_results": {"notes": ["By their coarse meshes of k-points, the list's energies can be several meV off.", "The crystal lies 7 meV per atom above another structure of this formula, one from our own calculations in space group P2/m.", "Spins are parallel out to 3.63 Å, and opposed in all of the Cr–Cr pairs at 6.21 Å and in all at 7.19 Å. The spins form alternating (100) layers, 5.9 Å apart.", "This is the lowest state found from 11 collinear starts. The list's distances and energies, per Cr, are from rougher runs with fewer k-points, on the structure relaxed from parallel spins. With the two compared states relaxed and with the full k-points, this state lies 20 meV per Cr below parallel spins. The list leaves out further states, from +0.1 up.", "Without a U, the gap in r²SCAN of a compound with moments on an open d shell can be several times too narrow."]}}